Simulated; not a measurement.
{"material": "amorphous Al₄₅Si₂₈Zr₁₅Sr₁₂ oxide", "family": "silicate glasses and oxynitrides", "design": {"base": "Al", "second": "Zr", "second_percent": 15, "third": "Si", "third_percent": 28, "fourth": "Sr", "fourth_percent": 12, "nitrogen": 0}, "nominal_atomic_percent": {"Al": 16.95, "O": 62.34, "Si": 10.55, "Sr": 4.52, "Zr": 5.65}, "method": "One cell of this glass, which learned potentials quenched from the melt and DFT then relaxed. One cell's values scatter about the glass's. Springs kept the hot anions from pairing. So fast a quench leaves more disorder than a real glass has, and the composition may really crystallise or unmix. VASP then calculated the cells in r²SCAN+rVV10 at one k-point, without spin. A cell counts as relaxed if no force is over 0.15 eV/Å. A learned potential proposes how the ions follow a strain or a field, and directions in which it slides are pinned. That can leave one cell's modulus a fifth too high. The moduli are Voigt's averages, an upper bound. Neighbours are counted within 1.32 times the cation's usual distance to its three nearest anions, and their means are over the cations. The mean bond length averages each kind of bond's median. The formation energy is from the elements' crystals and molecules, whose runs had their own cutoff and k-meshes, with no correction. The electrons' responses are plain r²SCAN's. The spectrum is of independent electrons on a finer mesh, with the empty bands raised by HSE06's shift. Tauc's line is fitted where α is 30,000 to 200,000 per cm, and no gap is given where it ends well below the cells' lowest transitions. The index is at 633 nm, from ε∞ in a finite field, with that spectrum's dispersion.", "check_against_measurements": {"summary": "Against measurements on dense films and bulk glasses of oxides and oxynitrides, this method's mean error, and its root-mean-square error in a change, were: density 1% low and 5% (45 cases); Young's modulus 18% low and 21% (29 cases); index 1% high and 3% (34 cases); dielectric constant κ 3% low and 37% (76 cases); Tauc gap 13% low and 23% (31 cases, and 1 with no value). Over amorphous materials of all sorts, they were 1% high and 2% for 50 bond lengths, and 1% high and 13% for 53 coordination numbers. No formation energy or thermal conductivity was compared.", "properties": {"density": {"bar": "met", "least_change_taken_as_resolved": "12%"}, "Young's modulus": {"bar": "missed, with an error in a change of 21% (23% among films), against a bar of 11% and 64% for predicting no change", "least_change_taken_as_resolved": "26%"}, "refractive index": {"bar": "missed, with an error in a change of 4.1% among films, against a bar of 3.5% and 19% for predicting no change", "least_change_taken_as_resolved": "7%"}, "dielectric constant κ": {"bar": "missed, with an error in a change of 37% (45% among films), against a bar of 15% and 90% for predicting no change", "least_change_taken_as_resolved": "45%"}, "Tauc gap": {"bar": "missed, with an error in a change of 23%, against a bar of 9% and 39% for predicting no change", "least_change_taken_as_resolved": "26%"}, "mean bond length": {"bar": "missed, with an error in a change of 2.7% among films, against a bar of 2% and 22% for predicting no change", "least_change_taken_as_resolved": "4%"}, "mean coordination number": {"bar": "missed, with an error in a change of 13% (15% among films), against a bar of 10% and 69% for predicting no change", "least_change_taken_as_resolved": "17%"}}}, "atoms_in_the_cell": {"Al": 18, "O": 64, "Si": 11, "Sr": 5, "Zr": 5}, "density_g_per_cm3": 3.3, "youngs_modulus_gpa": 91.517, "mean_coordination": 4.667, "mean_bond_length_angstrom": 1.928, "formation_energy_ev_per_atom": -3.238, "static_dielectric_constant": 8.03, "refractive_index": 1.673, "tauc_gap_ev": 5.673, "bulk_modulus_gpa": 84.139, "shear_modulus_gpa": 34.699, "electronic_dielectric_constant": 2.748, "hse06_gap_between_levels_at_gamma_ev": 5.302, "failures": [], "structure_from_the_learned_potential": {"cubic_cell_side_angstrom": 11.105, "positions_angstrom": {"Al": [[2.596, 1.74, 10.138], [4.73, 0.756, 3.436], [1.855, 7.555, 6.036], [4.643, 6.25, 5.834], [7.369, 10.44, 2.491], [0.876, 8.666, 8.867], [4.421, 2.501, 7.532], [0.092, 8.541, 3.522], [2.153, 10.395, 4.77], [2.555, 2.292, 5.353], [5.376, 5.37, 8.82], [7.397, 3.207, 6.092], [2.112, 0.254, 7.62], [8.353, 4.869, 3.621], [3.243, 10.043, 10.099], [10.407, 6.038, 5.026], [6.506, 8.003, 7.063], [0.606, 3.735, 3.479]], "O": [[10.213, 4.673, 3.847], [7.102, 4.187, 4.637], [3.541, 8.558, 10.874], [1.825, 4.945, 3.474], [8.344, 3.896, 7.366], [7.779, 8.575, 5.87], [0.885, 7.842, 10.406], [9.477, 8.418, 3.623], [9.063, 10.837, 7.045], [3.271, 10.713, 3.496], [8.361, 3.362, 2.434], [8.014, 1.679, 5.68], [7.837, 0.873, 1.786], [1.053, 2.349, 4.431], [3.066, 1.444, 8.48], [6.212, 9.76, 7.529], [9.874, 1.21, 9.2], [2.732, 8.944, 5.45], [5.682, 6.22, 7.289], [6.867, 7.846, 3.456], [4.077, 1.494, 1.902], [0.053, 5.82, 0.787], [0.119, 3.093, 1.933], [10.796, 3.611, 8.39], [6.131, 2.258, 3.406], [9.396, 5.807, 8.809], [5.621, 10.368, 2.661], [7.248, 0.196, 9.503], [8.381, 5.778, 2.093], [10.582, 9.761, 8.93], [3.824, 7.511, 3.289], [2.954, 6.219, 6.187], [4.422, 4.169, 1.904], [7.514, 7.685, 8.525], [0.982, 2.428, 10.252], [0.593, 10.197, 3.982], [9.53, 3.315, 10.644], [4.047, 6.187, 9.677], [5.694, 1.182, 7.727], [3.709, 2.844, 10.851], [10.632, 5.236, 6.533], [5.62, 3.078, 6.12], [1.079, 7.534, 7.592], [0.77, 8.092, 1.984], [2.968, 3.25, 6.712], [5.377, 11.004, 5.027], [2.204, 9.876, 8.617], [0.406, 0.538, 7.3], [2.504, 0.572, 5.921], [7.743, 9.198, 1.304], [0.499, 7.318, 4.816], [8.36, 7.106, 10.86], [5.283, 7.915, 5.648], [4.763, 10.592, 9.617], [8.052, 10.568, 4.12], [6.922, 5.293, 9.655], [4.732, 4.994, 4.463], [2.61, 6.444, 0.844], [4.999, 3.716, 8.627], [6.229, 2.7, 0.832], [3.993, 2.396, 4.323], [5.278, 6.848, 0.867], [2.387, 0.197, 10.942], [8.65, 6.351, 4.801]], "Si": [[4.562, 2.788, 1.085], [8.025, 6.449, 9.423], [7.198, 2.281, 2.121], [9.724, 4.659, 7.721], [5.943, 10.953, 8.648], [10.625, 2.584, 9.659], [5.364, 3.421, 4.517], [8.181, 7.931, 4.443], [3.939, 7.046, 11.048], [10.215, 0.008, 8.102], [1.023, 7.127, 0.723]], "Sr": [[1.992, 5.067, 8.08], [10.155, 0.783, 4.999], [7.131, 2.63, 9.569], [8.514, 9.499, 10.176], [1.705, 0.802, 1.977]], "Zr": [[3.454, 5.65, 2.775], [9.906, 4.373, 1.207], [7.183, 7.306, 1.434], [4.713, 9.072, 4.067], [7.192, 10.922, 5.888]]}}, "structure_relaxed_by_dft": {"cubic_cell_side_angstrom": 11.093, "positions_angstrom": {"Al": [[2.59, 1.742, 10.127], [4.716, 0.772, 3.434], [1.856, 7.546, 6.015], [4.646, 6.249, 5.82], [7.358, 10.425, 2.493], [0.885, 8.65, 8.851], [4.414, 2.497, 7.525], [0.098, 8.53, 3.51], [2.147, 10.395, 4.758], [2.547, 2.295, 5.346], [5.373, 5.357, 8.811], [7.38, 3.197, 6.095], [2.128, 0.249, 7.601], [8.339, 4.868, 3.63], [3.24, 10.035, 10.094], [10.396, 6.035, 5.018], [6.487, 7.995, 7.065], [0.59, 3.724, 3.474]], "O": [[10.192, 4.666, 3.848], [7.088, 4.178, 4.637], [3.541, 8.545, 10.857], [1.814, 4.926, 3.462], [8.353, 3.875, 7.359], [7.766, 8.564, 5.883], [0.888, 7.817, 10.382], [9.472, 8.404, 3.62], [9.046, 10.826, 7.035], [3.258, 10.712, 3.479], [8.339, 3.37, 2.442], [7.984, 1.667, 5.663], [7.869, 0.87, 1.814], [1.043, 2.338, 4.427], [3.062, 1.45, 8.467], [6.19, 9.75, 7.535], [9.886, 1.207, 9.174], [2.729, 8.939, 5.43], [5.676, 6.207, 7.281], [6.852, 7.847, 3.461], [4.059, 1.502, 1.899], [0.057, 5.799, 0.789], [0.093, 3.078, 1.931], [10.801, 3.631, 8.408], [6.118, 2.248, 3.401], [9.384, 5.821, 8.785], [5.613, 10.376, 2.659], [7.252, 0.207, 9.5], [8.359, 5.778, 2.106], [10.58, 9.744, 8.918], [3.839, 7.501, 3.266], [2.956, 6.214, 6.154], [4.447, 4.176, 1.892], [7.484, 7.686, 8.533], [0.979, 2.428, 10.269], [0.589, 10.187, 3.968], [9.5, 3.3, 10.635], [4.038, 6.17, 9.655], [5.687, 1.177, 7.717], [3.705, 2.848, 10.83], [10.632, 5.218, 6.514], [5.607, 3.073, 6.12], [1.079, 7.527, 7.567], [0.773, 8.085, 1.972], [2.968, 3.254, 6.701], [5.355, 10.996, 5.031], [2.216, 9.86, 8.6], [0.421, 0.51, 7.26], [2.529, 0.576, 5.908], [7.744, 9.189, 1.309], [0.507, 7.307, 4.797], [8.363, 7.093, 10.862], [5.273, 7.915, 5.647], [4.76, 10.605, 9.637], [8.025, 10.524, 4.126], [6.917, 5.283, 9.648], [4.732, 4.996, 4.457], [2.609, 6.428, 0.844], [5.004, 3.704, 8.621], [6.23, 2.675, 0.829], [3.985, 2.399, 4.317], [5.273, 6.832, 0.856], [2.369, 0.198, 10.925], [8.638, 6.348, 4.804]], "Si": [[4.561, 2.789, 1.078], [8.016, 6.448, 9.42], [7.195, 2.273, 2.124], [9.724, 4.659, 7.714], [5.937, 10.945, 8.657], [10.615, 2.583, 9.66], [5.358, 3.419, 4.513], [8.17, 7.935, 4.447], [3.931, 7.029, 11.031], [10.216, 11.092, 8.076], [1.027, 7.107, 0.718]], "Sr": [[2.0, 5.065, 8.061], [10.111, 0.764, 4.953], [7.135, 2.63, 9.559], [8.517, 9.492, 10.174], [1.668, 0.815, 1.962]], "Zr": [[3.455, 5.636, 2.78], [9.872, 4.372, 1.207], [7.169, 7.299, 1.443], [4.7, 9.073, 4.057], [7.164, 10.903, 5.901]]}}, "run_times": ["melt and quench on the learned potential PET-MAD-S 1.6 (with VASP's single points, to correct its pressure), 6 runs (96 to 104 atoms): 5,725 to 6,380 s each on 4 vCPUs (AMD EPYC).", "r²SCAN+rVV10 relaxation in VASP, 6 runs (96 to 104 atoms): 234 to 790 s each on 16 vCPUs (AMD EPYC, Intel Xeon).", "r²SCAN response to a field in VASP, 4 runs (96 to 103 atoms): 1,134 to 2,473 s each on 16 vCPUs (AMD EPYC, Intel Xeon).", "r²SCAN+rVV10 force constants in VASP, 4 runs (96 to 103 atoms): 555 to 855 s each on 16 vCPUs (AMD EPYC).", "r²SCAN+rVV10 elastic constants in VASP, 6 runs (96 to 104 atoms): 837 to 1,039 s each on 16 vCPUs (AMD EPYC, Intel Xeon).", "HSE06 levels in VASP, 4 runs (96 to 103 atoms): 161 to 220 s each on 16 vCPUs (AMD EPYC).", "r²SCAN optical spectrum in VASP, 4 runs (96 to 103 atoms): 470 to 959 s each on 16 vCPUs (AMD EPYC, Intel Xeon)."]}